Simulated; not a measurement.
{"formula": "SeO2", "space_group": "P4_2/mbc", "property": "surface energy and band edges", "of": {"face": "(1 1 0)", "termination": "half a plane of O, with half a plane of Se at 1.34 Å, half a plane of O at 2.26 Å, half a plane of Se at 3.19 Å, 2 O at 3.86 Å, half a plane of O at 4.53 Å and Se at 4.77 Å beneath it as cut"}, "method": {"name": "r²SCAN+rVV10 on a slab, with HSE06 for the band edges that are marked so", "program": "dft", "known_error": "In our tests on ten faces, ionisation energies were on average 0.4 eV off in HSE06 and 0.8 in r²SCAN, and up to 1.1 and 1.7 too low (MgO), and seven faces' affinities 0.3 and 0.4 eV off on average, and up to 0.9 and 1.2; the surface energy is untested."}, "notes": ["The band edges are the crystal's own, and leave out the face's states in the gap.", "Layers, chains or molecules can stay where the learned potential left them, with forces under the limit, so the outer atoms' moves are unsure.", "The cut isn't flat, but goes round some atoms.", "The cut breaks no bond between nearest neighbours.", "The slab is bare and stoichiometric. A learned potential (PET-OMat) chose its cut and starting positions, from which r²SCAN+rVV10 relaxed it, with its middle held. A reconstruction may have been missed.", "The remaining notes are on the crystal's structure and ground state.", "The gap in r²SCAN+rVV10 is typically 20 to 30% too narrow, by our tests."], "structure": {"cell": {"a": 8.283, "c": 5.065}, "sites": [["Se", "8h", 0.1352, 0.207, 0], ["O", "8g", 0.3622, 0.8622, 0.25], ["O", "8h", 0.0586, 0.8278, 0]], "relaxed_in": "r²SCAN+rVV10", "starting_structure": "a measured one from the Crystallography Open Database", "slab": {"atoms": 72, "thickness_A": 17.6, "surface_cell": {"a": 5.06, "b": 11.71, "gamma": 90.0}}}, "values": {"surface_energy_J_per_m2": 0.53, "ionisation_energy_eV": 8.5, "electron_affinity_eV": 4.47, "ionisation_energy_hse06_eV": 9.23, "electron_affinity_hse06_eV": 4.17, "gap_at_face_eV": 3.81, "filled_surface_states_above_valence_top_eV": 0.22, "tensile_surface_stress_averaged_over_directions_N_per_m": -0.2, "outer_atoms_move_out_from_slab_middle_A": {"O": 0.1}}, "ground_state": {"method": "r²SCAN+rVV10", "program": "dft", "energy_above_hull_meV_per_atom": 0, "magnetic_order": "none"}, "notes_on_the_results": {"notes": ["Another cut of this face gives 0.5 J/m²."]}, "run_times": {"this_property": ["The learned potential PET-OMat, first guess at the structure, which DFT may not use (24 atoms): 12 s on 4 vCPUs (Intel Xeon).", "The learned potential PET-OMat, screening and relaxations of candidate slabs, 4 runs: from 3.4 min (at most 128 atoms, 1 face) to 13 min (at most 128 atoms, 13 faces) on 16 vCPUs (AMD EPYC), summing to 27 min.", "r²SCAN+rVV10 relaxation in a fixed cell, 8 runs (cell with vacuum): from 33 s (48 atoms, 8 k-points, 8 steps) to 2.4 min (144 atoms, 4 k-points, 7 steps) on 16 vCPUs (AMD EPYC), summing to 9.7 min.", "r²SCAN+rVV10 single point, 12 runs (cell with vacuum): from 11 s (48 atoms, 6 k-points) to 88 s (144 atoms, 6 k-points) on 16 vCPUs (AMD EPYC), summing to 5.4 min.", "r²SCAN+rVV10 single point, 3 runs (24 atoms): from 8 s (36 k-points) to 14 s (40 k-points) on 4 vCPUs (AMD EPYC), summing to 35 s.", "r²SCAN+rVV10 single point with band energies, 4 runs (cell with vacuum): from 48 s (72 atoms, 12 k-points, bands at 22 k-points) to 2.8 min (144 atoms, 6 k-points, bands at 14 k-points) on 16 vCPUs (AMD EPYC), summing to 6.0 min.", "r²SCAN+rVV10 single point with band energies, 2 runs (24 atoms, bands at 1 k-point): 8 s (16 k-points) and 9 s (36 k-points) on 4 vCPUs (AMD EPYC).", "HSE06 single point with band energies (24 atoms, 16 k-points, bands at 1 k-point): 21 s on 16 vCPUs (AMD EPYC).", "HSE06 single point (96 atoms, 2 k-points, cell with vacuum): 56 min on 32 vCPUs (AMD EPYC).", "HSE06 single point, 3 runs (48 atoms, 6 k-points, cell with vacuum): 5.5 to 12 min each on 16 vCPUs (AMD EPYC), summing to 28 min.", "Together these used 50 vCPU-hours.", "These runs were for 4 cuts of its faces together."]}}